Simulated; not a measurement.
{"formula": "KCuPO4", "space_group": "Cmce", "property": "phonon spectrum", "method": {"name": "harmonic phonons by finite displacements in r²SCAN", "program": "The DFT code for the forces and phonopy 4.13 for the interpolation, with our own scripts for the force constants and sums", "known_error": "In our tests of r²SCAN on magnetic insulators, mostly with a U, the highest optical frequency at Γ, without any longitudinal shift, was typically 1% from the measured one and at worst 35% (17 crystals), and the entropy, which lacks the spins' part, up to 22% too low (4)."}, "notes": ["The force constants are from frozen waves at 6 distinct wavevectors, on a superlattice that is at least 9 Å across.", "The LO–TO splitting is from Born charges and ε∞ found by perturbation theory with PBEsol+U, on the crystal as relaxed in PBEsol+U, with a U of 7 eV on Cu, so the longitudinal modes and the highest frequency are less sure than the rest.", "On a superlattice under 10 Å across the displacements may be off by 5% or more, since it has few of the long waves on which they rest.", "The sums over the modes are given whether or not the crystal survives to each temperature, and leave out anharmonicity, thermal expansion and the spins' part.", "An instability between the calculated wavevectors could be missed, as could a weak one to a uniform strain.", "The Debye temperature is that of a Debye spectrum with the same mean frequency, and can lie far from the usual one, which rests on the sound waves.", "The dispersion's lines are in the reciprocal axes of the conventional cell, and run from Γ up to the wave that doubles the primitive cell. A point with * is interpolated, which is least sure for the lowest branches, and can make a real mode imaginary. At ζ = 0 the longitudinal modes have their shift for that direction. On a superlattice under 10 Å across, a low mode with * can be off by half or more, as one was in our test of HfVGe.", "Wavevectors q are in the reciprocal axes of the conventional cell.", "The remaining notes are on the crystal's structure and ground state.", "r²SCAN can choose the wrong magnetic order, or give one to a crystal that really has none."], "caution": "The crystal's structure or ground state is in some doubt; see the notes after the results.", "values": {"has_imaginary_modes": false, "highest_frequency_cm-1": 1203, "optical_frequencies_at_gamma_cm-1": [27, 32, 72, 76, 77, 82, 84, 85, 86, 118, 122, 126, 127, 136, 138, 138, 139, 142, 142, 145, 146, 149, 151, 178, 180, 182, 185, 208, 208, 226, 234, 236, 239, 273, 275, 280, 281, 284, 289, 318, 320, 357, 358, 366, 372, 383, 386, 403, 404, 488, 488, 539, 540, 546, 546, 558, 558, 584, 584, 593, 606, 622, 622, 640, 640, 847, 852, 852, 855, 950, 950, 952, 954, 984, 984, 999, 999, 1152, 1192, 1194, 1203], "frequencies_at_zone_boundary_cm-1": {"q = (0, 0, 1/2)": [18, 18, 21, 21, 46, 46, 80, 80, 83, 83, 84, 84, 120, 120, 126, 126, 137, 137, 140, 140, 141, 141, 146, 146, 162, 162, 182, 182, 184, 184, 208, 208, 229, 229, 240, 240, 274, 274, 282, 282, 287, 287, 319, 319, 357, 357, 372, 372, 384, 384, 403, 403, 488, 488, 540, 540, 546, 546, 558, 558, 584, 584, 606, 606, 622, 622, 640, 640, 852, 852, 855, 855, 950, 950, 954, 954, 984, 984, 999, 999, 1193, 1193, 1202, 1202], "q = (1, 0, 0)": [24, 34, 68, 70, 74, 76, 81, 89, 105, 117, 120, 121, 121, 122, 123, 124, 124, 135, 138, 139, 149, 150, 151, 158, 160, 165, 167, 167, 198, 213, 219, 220, 224, 227, 228, 231, 251, 253, 263, 269, 288, 292, 293, 293, 341, 342, 357, 358, 408, 410, 428, 430, 525, 525, 546, 546, 549, 550, 562, 563, 572, 573, 600, 601, 601, 602, 637, 638, 847, 847, 877, 878, 964, 964, 993, 993, 997, 997, 1033, 1033, 1159, 1164, 1164, 1167], "q = (1, 0, 1/2)": [29, 29, 71, 71, 76, 76, 82, 82, 111, 111, 120, 120, 123, 123, 124, 124, 128, 128, 138, 138, 149, 149, 155, 155, 165, 165, 166, 166, 206, 206, 220, 220, 225, 225, 230, 230, 252, 252, 266, 266, 290, 290, 293, 293, 341, 341, 357, 357, 409, 409, 429, 429, 525, 525, 546, 546, 550, 550, 563, 563, 573, 573, 600, 600, 601, 601, 637, 637, 847, 847, 877, 877, 964, 964, 993, 993, 997, 997, 1033, 1033, 1161, 1161, 1166, 1166], "q = (1/2, 1/2, 0)": [58, 58, 67, 67, 85, 85, 97, 97, 100, 100, 107, 107, 112, 112, 118, 118, 125, 125, 140, 140, 146, 146, 154, 154, 173, 173, 177, 177, 200, 200, 210, 210, 216, 216, 225, 225, 245, 245, 276, 276, 300, 300, 323, 323, 334, 334, 361, 361, 403, 403, 406, 406, 518, 518, 535, 535, 553, 553, 556, 556, 585, 585, 596, 596, 624, 624, 635, 635, 847, 847, 862, 862, 957, 957, 958, 958, 1011, 1011, 1028, 1028, 1164, 1164, 1171, 1171], "q = (1/2, 1/2, 1/2)": [59, 59, 69, 69, 82, 82, 98, 98, 100, 100, 107, 107, 111, 111, 122, 122, 123, 123, 135, 135, 151, 151, 153, 153, 172, 172, 177, 177, 201, 201, 209, 209, 216, 216, 225, 225, 245, 245, 276, 276, 300, 300, 323, 323, 335, 335, 361, 361, 403, 403, 406, 406, 518, 518, 535, 535, 553, 553, 556, 556, 585, 585, 596, 596, 624, 624, 635, 635, 847, 847, 862, 862, 957, 957, 958, 958, 1011, 1011, 1028, 1028, 1164, 1164, 1171, 1171]}, "dispersion_cm-1": {"(ζ, 0, 0)": {"ζ = 0": [0, 0, 0, 27, 32, 72, 76, 77, 84, 85, 86, 101, 118, 122, 127, 127, 136, 139, 139, 139, 142, 142, 145, 146, 149, 151, 178, 180, 182, 185, 208, 212, 226, 234, 236, 239, 275, 280, 281, 284, 289, 293, 318, 320, 358, 361, 366, 372, 383, 386, 403, 404, 488, 488, 539, 540, 545, 545, 559, 560, 584, 584, 593, 606, 622, 622, 640, 668, 847, 852, 852, 855, 950, 950, 952, 954, 984, 999, 999, 1048, 1152, 1192, 1194, 1203], "ζ = 1/2*": [42, 49, 78, 78, 83, 83, 99, 100, 102, 104, 106, 109, 110, 117, 122, 126, 131, 131, 135, 139, 143, 143, 149, 157, 175, 175, 177, 180, 187, 189, 204, 213, 219, 223, 224, 226, 250, 251, 259, 263, 313, 313, 331, 332, 337, 339, 342, 347, 404, 406, 408, 410, 525, 525, 533, 533, 542, 544, 561, 562, 581, 582, 585, 586, 633, 633, 638, 638, 848, 848, 868, 871, 959, 959, 961, 961, 1012, 1015, 1027, 1038, 1155, 1171, 1171, 1177], "ζ = 1": [24, 34, 68, 70, 74, 76, 81, 89, 105, 117, 120, 121, 121, 122, 123, 124, 124, 135, 138, 139, 149, 150, 151, 158, 160, 165, 167, 167, 198, 213, 219, 220, 224, 227, 228, 231, 251, 253, 263, 269, 288, 292, 293, 293, 341, 342, 357, 358, 408, 410, 428, 430, 525, 525, 546, 546, 549, 550, 562, 563, 572, 573, 600, 601, 601, 602, 637, 638, 847, 847, 877, 878, 964, 964, 993, 993, 997, 997, 1033, 1033, 1159, 1164, 1164, 1167]}, "(0, ζ, 0)": {"ζ = 0": [0, 0, 0, 27, 32, 72, 76, 77, 82, 84, 85, 86, 122, 126, 126, 127, 136, 138, 139, 139, 142, 142, 146, 146, 149, 151, 178, 182, 185, 190, 208, 208, 226, 234, 239, 240, 273, 275, 281, 284, 289, 312, 318, 320, 357, 358, 366, 374, 383, 386, 404, 406, 488, 488, 539, 540, 545, 555, 558, 559, 584, 584, 593, 607, 622, 622, 640, 640, 847, 852, 852, 898, 950, 950, 952, 984, 984, 990, 999, 999, 1152, 1194, 1196, 1203], "ζ = 1/2*": [48, 57, 59, 62, 68, 72, 75, 81, 83, 85, 104, 115, 115, 121, 121, 126, 134, 135, 137, 138, 139, 141, 142, 143, 150, 155, 179, 179, 199, 201, 206, 213, 227, 227, 234, 238, 258, 261, 264, 264, 312, 317, 326, 327, 338, 339, 341, 343, 403, 403, 412, 417, 519, 520, 537, 538, 545, 549, 554, 555, 583, 589, 598, 605, 620, 621, 629, 629, 844, 848, 869, 876, 958, 958, 981, 987, 995, 996, 1008, 1009, 1159, 1172, 1173, 1176], "ζ = 1": [24, 34, 68, 70, 74, 76, 81, 89, 105, 117, 120, 121, 121, 122, 123, 124, 124, 135, 138, 139, 149, 150, 151, 158, 160, 165, 167, 167, 198, 213, 219, 220, 224, 227, 228, 231, 251, 253, 263, 269, 288, 292, 293, 293, 341, 342, 357, 358, 408, 410, 428, 430, 525, 525, 546, 546, 549, 550, 562, 563, 572, 573, 600, 601, 601, 602, 637, 638, 847, 847, 877, 878, 964, 964, 993, 993, 997, 997, 1033, 1033, 1159, 1164, 1164, 1167]}, "(0, 0, ζ)": {"ζ = 0": [0, 0, 0, 27, 32, 72, 76, 77, 82, 84, 85, 86, 118, 123, 126, 127, 136, 138, 139, 139, 142, 142, 145, 146, 149, 170, 180, 182, 185, 185, 208, 208, 226, 234, 236, 241, 273, 275, 280, 284, 284, 289, 318, 320, 357, 358, 372, 372, 383, 386, 403, 404, 488, 488, 539, 540, 545, 546, 558, 559, 584, 584, 603, 606, 622, 622, 640, 640, 852, 852, 854, 855, 950, 950, 953, 954, 984, 984, 999, 999, 1192, 1194, 1196, 1203], "ζ = 1/4*": [10, 11, 24, 24, 29, 64, 77, 79, 81, 84, 85, 86, 118, 122, 126, 127, 136, 138, 139, 139, 141, 142, 146, 146, 153, 168, 180, 182, 184, 185, 208, 208, 227, 232, 238, 241, 274, 275, 281, 283, 285, 289, 319, 320, 357, 358, 372, 372, 384, 385, 403, 404, 488, 488, 539, 540, 546, 546, 558, 558, 584, 584, 604, 606, 622, 622, 640, 640, 852, 852, 854, 855, 950, 950, 954, 954, 984, 984, 999, 999, 1192, 1193, 1199, 1203], "ζ = 1/2": [18, 18, 21, 21, 46, 46, 80, 80, 83, 83, 84, 84, 120, 120, 126, 126, 137, 137, 140, 140, 141, 141, 146, 146, 162, 162, 182, 182, 184, 184, 208, 208, 229, 229, 240, 240, 274, 274, 282, 282, 287, 287, 319, 319, 357, 357, 372, 372, 384, 384, 403, 403, 488, 488, 540, 540, 546, 546, 558, 558, 584, 584, 606, 606, 622, 622, 640, 640, 852, 852, 855, 855, 950, 950, 954, 954, 984, 984, 999, 999, 1193, 1193, 1202, 1202]}}, "density_of_states": {"bin_width_cm-1": 100, "percent_of_modes": [12, 24, 13, 9, 4, 13, 5, 0, 5, 5, 4, 5, 0]}, "mean_frequency_cm-1": 422, "mean_frequency_by_element_cm-1": {"K": 120, "Cu": 215, "P": 624, "O": 500}, "debye_temperature_of_the_mean_frequency_K": 810, "widest_gap_cm-1": 176, "branch_groups": [{"branches": 48, "range_cm-1": [0, 374], "kinetic_energy_percent": {"O": 43, "K": 25, "Cu": 23}}, {"branches": 4, "range_cm-1": [383, 430], "kinetic_energy_percent": {"O": 88}}, {"branches": 8, "range_cm-1": [488, 563], "kinetic_energy_percent": {"O": 80, "P": 16}}, {"branches": 8, "range_cm-1": [572, 668], "kinetic_energy_percent": {"O": 80, "P": 16}}, {"branches": 4, "range_cm-1": [844, 898], "kinetic_energy_percent": {"O": 72, "P": 28}}, {"branches": 8, "range_cm-1": [950, 1048], "kinetic_energy_percent": {"O": 73, "P": 27}}, {"branches": 4, "range_cm-1": [1152, 1203], "kinetic_energy_percent": {"O": 58, "P": 41}}], "zero_point_energy_meV_per_atom": 78.6, "vibrational_free_energy_meV_per_atom": {"50 K": 78, "100 K": 76, "200 K": 65, "298 K": 47, "600 K": -41, "1000 K": -212}, "vibrational_entropy_J_per_K_mol_atoms": {"50 K": 2.0, "100 K": 6.4, "200 K": 14.4, "298 K": 20.7, "600 K": 34.8, "1000 K": 46.6}, "isochoric_heat_capacity_J_per_K_mol_atoms": {"50 K": 4.0, "100 K": 8.8, "200 K": 14.3, "298 K": 17.6, "600 K": 22.1, "1000 K": 23.8}, "isochoric_specific_heat_at_298_K_J_per_g_K": 0.625, "mean_on_site_force_constant_N_per_m": {"K": 37, "Cu": 238, "P": 965, "O": 331}, "rms_displacement_along_one_axis_at_298_K_Å": {"K": 0.139, "Cu": 0.099, "P": 0.094, "O": 0.121}, "rms_displacement_along_one_axis_at_0_K_Å": {"K": 0.063, "Cu": 0.043, "P": 0.043, "O": 0.062}, "rms_displacement_by_axis_at_298_K_Å": {"K": {"a": 0.16, "b": 0.135, "c": 0.117}, "Cu": {"a": 0.09, "b": 0.105, "c": 0.101}, "P": {"a": 0.094, "b": 0.101, "c": 0.086}, "O": {"a": 0.124, "b": 0.132, "c": 0.107}}}, "structure": {"cell": {"a": 7.022, "b": 6.51, "c": 17.834}, "sites": [["K", "8f", 0, 0.0137, 0.1715], ["Cu", "8c", 0.25, 0.25, 0], ["P", "8f", 0, 0.015, 0.3941], ["O", "8f", 0, 0.0969, 0.3156], ["O", "8f", 0, 0.1952, 0.4547], ["O", "16g", 0.1817, 0.1137, 0.5908]], "relaxed_in": "r²SCAN", "starting_structure": "a calculated one from the Materials Cloud three-dimensional crystals database, as copied in the data set Massive Atomic Diversity"}, "ground_state": {"method": "r²SCAN", "program": "dft", "energy_above_hull_meV_per_atom": 0, "magnetic_order": "antiferromagnetic"}, "notes_on_the_results": {"notes": ["The optical frequencies at Γ are without the shift of the longitudinal modes, which takes none above the highest.", "The zone's boundary is listed only where a wave doubles the cell. The softest mode there has 33% of its kinetic energy on Cu, 32% on O, 18% on K and 16% on P, and moves the atoms mostly along a.", "The forces are those of its calculated antiferromagnetic order at 0 K.", "The remaining notes are on the crystal's structure and ground state.", "Without a U, the gap in r²SCAN of a compound with moments on an open d shell can be several times too narrow."]}, "run_times": {"this_property": ["r²SCAN single point, 113 runs (spin-polarised): from 47 s (28 atoms, 120 k-points) to 3.0 min (56 atoms, 60 k-points) on 16 vCPUs (AMD EPYC), summing to 3.6 h.", "PBEsol+U single point, 2 runs (28 atoms, 24 k-points, spin-polarised): 23 to 32 s each on 4 vCPUs (AMD EPYC).", "PBEsol+U single point (28 atoms, 120 k-points, spin-polarised): 31 s on 16 vCPUs (AMD EPYC).", "PBEsol+U search for the lowest filling of the orbitals (28 atoms, 9 k-points, spin-polarised, light settings): 23 s on 4 vCPUs (AMD EPYC).", "PBEsol+U relaxation (28 atoms, 24 k-points, spin-polarised, 5 steps): 18 s on 16 vCPUs (AMD EPYC).", "PBEsol+U single point with band energies, 3 runs (28 atoms, 120 k-points, spin-polarised): from 42 s (bands at 68 k-points) to 47 s (bands at 80 k-points) on 16 vCPUs (AMD EPYC), summing to 2.3 min.", "PBEsol+U DFPT permittivity and Born charges with their ground state (28 atoms, 32 k-points, further k-points of its own for the field's response, spin-polarised): 70 s on 16 vCPUs (AMD EPYC).", "phonopy, phonon spectrum and thermal properties from given force constants (28 atoms): 5 s on 4 vCPUs (AMD EPYC).", "phonopy, phonon density of states from given force constants (28 atoms): 3 s on 4 vCPUs (AMD EPYC).", "phonopy, phonon dispersion from given force constants (28 atoms): 1 s on 4 vCPUs (AMD EPYC).", "Together these used 59 vCPU-hours."]}}